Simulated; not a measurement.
{"formula": "ZrCuP", "space_group": "I4/mmm", "property": "electric field gradients and quadrupole couplings", "method": {"name": "r²SCAN", "program": "dft", "known_error": "In our tests on 74 crystals, 83 quadrupole couplings of various elements lay typically 10% from the measured ones, and within 25% four times in five, though small ones can be far off."}, "notes": ["The gradients are for atoms at rest. Vzz is the tensor's principal value of largest size. A coupling is the size of eQVzz/h, for the isotope's tabulated quadrupole moment Q (Stone, IAEA, INDC(NDS)-0833, 2021)."], "caution": "Some of these results are doubtful; see the notes after them.", "structure": {"cell": {"a": 3.686, "c": 13.327}, "sites": [["Zr", "4e", 0, 0, 0.1708], ["Cu", "4c", 0, 0.5, 0], ["P", "4e", 0, 0, 0.3699]], "relaxed_in": "r²SCAN", "starting_structure": "a calculated one from the Alexandria database"}, "values": {"sites": {"Zr": {"Vzz_1e21_V_per_m2": -1.45, "asymmetry": 0.0, "isotope": "91Zr", "quadrupole_coupling_size_MHz": 6.17, "highest_NQR_line_MHz": 1.85}, "Cu": {"Vzz_1e21_V_per_m2": -3.04, "asymmetry": 0.27, "Vzz_axis": "at right angles to c", "isotope": "63Cu", "quadrupole_coupling_size_MHz": 16.2, "highest_NQR_line_MHz": 8.18}, "P": {"Vzz_1e21_V_per_m2": 2.41, "asymmetry": 0.0}}}, "ground_state": {"method": "r²SCAN", "program": "dft", "energy_above_hull_meV_per_atom": 97, "magnetic_order": "none"}, "notes_on_the_results": {"notes": ["By Löwdin's projections, Cu's d orbitals hold 9.72 electrons, and dxy + dx²−y² − (dxz + dyz)/2 − dz² is −0.03, with z along the axis of Vzz. These counts move charge from anions to cations, so they compare only between sites with like neighbours, and to about 0.03 electron. A positive imbalance makes Vzz more positive, but uneven p orbitals, which aren't counted, often outweigh it.", "At Zr and P, a coarser mesh of k-points may change the gradient by up to a quarter, or by 0.04 × 10²¹ V/m² where it is small."]}, "run_times": {"this_property": ["r²SCAN single point with electric field gradients (6 atoms, 4,608 k-points): 14 s on 16 vCPUs (AMD EPYC).", "r²SCAN single point with electric field gradients (6 atoms, 2,304 k-points): 20 s on 4 vCPUs (Intel Xeon).", "r²SCAN single point (6 atoms, 1,125 k-points): 16 s on 4 vCPUs (AMD EPYC).", "Together these used 6.1 vCPU-minutes."]}}